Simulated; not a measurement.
{"formula": "P2S3", "space_group": "Pmn2_1", "property": "lattice thermal conductivity", "of": {"temperature_K": 600}, "method": {"name": "the phonons' Boltzmann equation with three-phonon, four-phonon and isotope scattering, and wave-like tunnelling between branches, on forces from r²SCAN+rVV10", "program": "The DFT code, phono3py 4.13 and FourPhonon 1.3, with our own scripts for the force constants", "known_error": "In our test of r²SCAN+rVV10 near 300 K on 14 crystals of layers or chains, and none of molecules, it was typically a factor of 1.4 from the measured value, and mostly too high."}, "notes": ["The conductivity is a mean over directions, for the perfect lattice as it is at 0 K, whether or not that survives to this temperature.", "The force constants were fitted to the forces in 142 randomly displaced supercells, with Born charges found by perturbation theory with r²SCAN.", "Across weak bonds the value is the least sure: in three layered crystals, other random supercells moved it by 11 to 24%, and the ratio of the best direction to the worst by up to 37%.", "The strongest bonds set the cubic forces' share, which says little of a loosely held atom.", "The carriers' medians are weighted by the heat that each mode carries, and that of the free path needn't be the product of the other two. These medians follow whichever modes still carry the heat, so more scattering can raise them.", "The carriers' speed along a direction is only its part that way, and the figures that name no direction are of the mean.", "Branches are counted from the lowest at each wavevector.", "The phonons' mesh has 975 wavevectors, and a listed mode's share of the heat is that of all its equivalent wavevectors together. The modes nearest Γ also stand for the longer waves that the mesh misses, so their shares, and those of the lowest frequencies, depend on the mesh. The four-phonon rates are sampled at random, so the lifetime and share of a mode that is scattered mostly that way can be far off.", "Tunnelling between branches is in the conductivity, and is left out of the shares of the heat and of the medians.", "An element's sites are numbered in the order in which the structure lists them.", "Wavevectors q are in the reciprocal axes of the conventional cell.", "The remaining notes are on the crystal's structure and ground state.", "The gap in r²SCAN+rVV10 is typically 20 to 30% too narrow, by our tests."], "caution": "Some of these results are doubtful; see the notes after them.", "structure": {"cell": {"a": 10.699, "b": 5.223, "c": 4.431}, "sites": [["P", "4b", 0.1432, 0.111, 0], ["S", "2a", 0, 0.9267, 0.2609], ["S", "4b", 0.2206, 0.7659, 0.8168]], "relaxed_in": "r²SCAN+rVV10", "starting_structure": "a calculated one from the Alexandria database"}, "values": {"conductivity_W_per_m_K": 2.1, "conductivity_by_axis_W_per_m_K": {"a": 3.8, "b": 0.47, "c": 1.9}, "isotopically_pure_conductivity_W_per_m_K": 2.1, "conductivity_in_100_nm_grains_W_per_m_K": 1.8, "conductivity_by_axis_within_one_100_nm_grain_W_per_m_K": {"a": 3.5, "b": 0.4, "c": 1.7}, "frequency_below_which_heat_is_carried_in_100_nm_grains_cm-1": {"50%": 82, "90%": 211}, "percent_of_heat_by_the_lowest_three_branches_in_100_nm_grains": 40, "lattice_thermal_diffusivity_mm2_per_s": 1.3, "isochoric_heat_capacity_MJ_per_m3_K": 1.6, "heat_carriers": {"median_free_path_nm": 6.7, "median_speed_km_per_s": 2.5, "median_lifetime_ps": 2.5, "percent_of_heat_capacity_that_carries_half_the_heat": 3.7}, "heat_carriers_along_the_best_direction": {"median_speed_km_per_s": 2.5, "median_lifetime_ps": 2.3, "percent_of_heat_capacity_that_carries_half_the_heat": 2.4}, "heat_carriers_along_the_worst_direction": {"median_speed_km_per_s": 1.7, "median_lifetime_ps": 4.8, "percent_of_heat_capacity_that_carries_half_the_heat": 0.27}, "frequency_below_which_heat_is_carried_cm-1": {"50%": 76, "90%": 203}, "percent_of_heat_by_frequency_cm-1": {"0 to 50": 35, "50 to 100": 34, "100 to 150": 13, "150 to 200": 7, "200 to 250": 3, "250 to 300": 4, "over 300": 3}, "percent_of_heat_by_branch": {"1": 16, "2": 17, "3": 11, "4": 10, "5": 14, "6": 4, "7 to 30": 28}, "modes_that_carry_the_most_heat": [{"branch": 2, "at": "q = (0, 1/13, 1/15)", "equivalent_wavevectors": 4, "frequency_cm-1": 18, "speed_km_per_s": 3.4, "lifetime_ps": 25, "percent_of_heat": 1.7}, {"branch": 2, "at": "q = (0, 0, 1/15)", "equivalent_wavevectors": 2, "frequency_cm-1": 18, "speed_km_per_s": 3.5, "lifetime_ps": 29, "percent_of_heat": 1.1}, {"branch": 3, "at": "q = (0, 0, 1/15)", "equivalent_wavevectors": 2, "frequency_cm-1": 18, "speed_km_per_s": 3.5, "lifetime_ps": 28, "percent_of_heat": 1.1}, {"branch": 5, "at": "q = (2/5, 1/13, 0)", "equivalent_wavevectors": 4, "frequency_cm-1": 84, "speed_km_per_s": 6.1, "lifetime_ps": 5.9, "percent_of_heat": 1.0}, {"branch": 5, "at": "q = (2/5, 1/13, 1/15)", "equivalent_wavevectors": 8, "frequency_cm-1": 85, "speed_km_per_s": 5.3, "lifetime_ps": 4.0, "percent_of_heat": 1.0}, {"branch": 2, "at": "q = (1/5, 0, 1/15)", "equivalent_wavevectors": 4, "frequency_cm-1": 22, "speed_km_per_s": 3.1, "lifetime_ps": 15, "percent_of_heat": 1.0}, {"branch": 2, "at": "q = (1/5, 1/13, 1/15)", "equivalent_wavevectors": 8, "frequency_cm-1": 23, "speed_km_per_s": 2.8, "lifetime_ps": 10, "percent_of_heat": 0.9}, {"branch": 5, "at": "q = (2/5, 2/13, 1/15)", "equivalent_wavevectors": 8, "frequency_cm-1": 86, "speed_km_per_s": 5.2, "lifetime_ps": 3.8, "percent_of_heat": 0.9}], "heat_capacity_weighted_anharmonic_linewidth_percent_of_frequency": 2.9, "cubic_forces_at_classical_thermal_displacements_percent_of_harmonic": 22, "four_phonon_percent_of_heat_carrying_phonons_scattering": 15, "tunnelling_percent_of_conductivity": 11}, "ground_state": {"method": "r²SCAN+rVV10", "program": "dft", "energy_above_hull_meV_per_atom": 43, "magnetic_order": "none"}, "notes_on_the_results": {"notes": ["The conductivity would be 20% higher without four-phonon scattering, and 3% lower in the relaxation-time approximation.", "Our own correction for the longest sound waves, which phono3py's mesh samples poorly, gives 5% of the conductivity.", "The grains' walls are taken to scatter every phonon. The conductivity in grains includes 0.23 W/(m K) of tunnelling, which was calculated again with the walls' scattering added to the modes' widths. The values by axis within one grain include tunnelling.", "Tunnelling isn't calculated again for the mean values without four-phonon scattering and with one isotope of each element, but is held at 0.23 W/(m K).", "By the fitted force constants, the lowest optical mode at Γ is 61 cm⁻¹, with 76% of its kinetic energy on S (49% on S1 and 27% on S2) and 24% on P; and the lowest mode of the waves that double the cell, at q = (0, 1/2, 0), is 15 cm⁻¹, moving the atoms mostly along a, with 60% of its kinetic energy on S (41% on S2 and 19% on S1) and 40% on P. Under 40 cm⁻¹ the fit can be off by tens of cm⁻¹, and can hide a weak instability. A mode can be low because its atoms are heavy, so these shares needn't show which atom is held most loosely.", "In its harmonic spectrum, by frozen waves, a mode at Γ or on the zone's boundary is too soft, beside the calculation's noise, to be sure of its frequency or that it's real.", "The remaining notes are on the crystal's structure and ground state.", "Another structure of this formula, one from the Materials Project in space group P2_1/c, made of separate P₄S₆ molecules, lies 33 meV per atom below the crystal."]}, "run_times": {"this_property": ["Drawing of randomly displaced supercells: 1 s on 4 vCPUs (AMD EPYC).", "r²SCAN+rVV10 single point, 144 runs: from 5 s (40 atoms, 2×2×2 k-mesh) to 30 s (40 atoms, 12 k-points) on 16 vCPUs, summing to 21 min.", "r²SCAN+rVV10 single point, 2 runs (30 atoms, 8 k-points): 11 to 22 s each on 4 vCPUs.", "r²SCAN DFPT permittivity and Born charges with their ground state (10 atoms, 60 k-points, further k-points of its own for the field's response): 13 s on 16 vCPUs (AMD EPYC).", "phono3py and FourPhonon, phonon Boltzmann transport with three-phonon scattering and randomly sampled four-phonon processes, after a fit of force constants to given forces (10 atoms, 975 three-phonon q-points): 2.9 min on 16 vCPUs (Intel Xeon).", "Together these used 6.5 vCPU-hours."]}}